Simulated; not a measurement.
{"formula": "Zn2TiON2", "space_group": "Cmc2_1", "property": "orbital make-up of the electronic states", "method": {"name": "r²SCAN, with Löwdin's projections of the states", "program": "our DFT code", "known_error": "In our tests on 61 crystals, our DFT code and VASP agreed within 0.05 eV on a centre and 1 point on a share nine times in ten, but another choice of orbitals often changes a share by 10 to 60% of itself, and typically moves a centre by 0.1 eV, or by 0.3 for an early metal's d and 0.7 for a metal's p."}, "notes": ["Our DFT code projects the states on free atoms' orbitals, made orthogonal by Löwdin's method, and our own script averages over energy, so counts and shares are approximate.", "A shell's centre is the mean energy of the middle 80% of its filled states, over all its element's atoms, and its marks are the means around their 10% and 90% points. Its count includes its share of the bonds, so a formally empty shell has one too.", "What a shell has below the lowest energy that is counted, as in the 2s bands of N, O and F, is left out, so its count can be short.", "In our tests against measurement (in arXiv:1505.05245 and arXiv:2007.11150), r²SCAN put the d states of Zn and Cd 1.6 to 3.2 eV too high.", "Energies are from the valence-band top, and states are counted down to −12 eV, or −17 for Zn 3d. A shell may have gaps between its marks, so its centre is a mean and needn't be a level. Weight in a distant band can pull a mark far out, and the centre too.", "The shares of the highest filled and the lowest empty state are means over any states that are degenerate with them. Those within 0.3 eV can differ, since a flatter band nearby can outweigh that state.", "The rest of the states lies in shells that aren't named, such as most elements' outer s, or in no orbital, as between the atoms. Most metals' empty p shells aren't projected on, so their neighbours' counts and shares take in part of that weight.", "The remaining notes are on the crystal's structure and ground state.", "The gap in r²SCAN is typically 20 to 30% too narrow, by our tests."], "values": {"filled_shells": {"Zn 3d": {"electrons_per_atom": 9.9, "centre_eV": -5.58, "lower_mark_eV": -6.2, "upper_mark_eV": -3.8}, "Ti 3d": {"electrons_per_atom": 2.2, "centre_eV": -3.14, "lower_mark_eV": -5.7, "upper_mark_eV": -0.9}, "O 2p": {"electrons_per_atom": 5.1, "centre_eV": -4.35, "lower_mark_eV": -5.9, "upper_mark_eV": -2.2}, "N 2p": {"electrons_per_atom": 4.6, "centre_eV": -2.5, "lower_mark_eV": -6.0, "upper_mark_eV": -0.7}}, "shares_within_0.3_eV_of_the_valence_band_top_percent": {"N 2p": 72, "Zn 3d": 13, "Ti 3d": 8, "O 2p": 2, "the rest": 5}, "shares_within_0.3_eV_of_the_conduction_band_bottom_percent": {"Ti 3d": 80, "N 2p": 6, "O 2p": 5, "the rest": 9}, "shares_of_the_highest_filled_state_percent": {"N 2p": 74, "Zn 3d": 13, "Ti 3d": 8, "O 2p": 2, "the rest": 4}, "shares_of_the_lowest_empty_state_percent": {"Ti 3d": 82, "O 2p": 3, "N 2p": 2, "the rest": 12}}, "structure": {"cell": {"a": 9.656, "b": 5.635, "c": 5.343}, "sites": [["Zn", "8b", 0.1786, 0.1464, 0], ["Ti", "4a", 0, 0.3331, 0.4812], ["O", "4a", 0, 0.3497, 0.8424], ["N", "8b", 0.1566, 0.1797, 0.3675]], "relaxed_in": "r²SCAN", "starting_structure": "a calculated one, made by putting other elements into a structure from the Materials Project or the Crystallography Open Database and relaxing it with the learned potential PET-OMat"}, "ground_state": {"method": "r²SCAN", "program": "our DFT code", "energy_above_hull_meV_per_atom": 18, "magnetic_order": "none"}, "run_times": {"this_property": ["Our DFT code, r²SCAN single point with density of states (12 atoms, 5×5×5 k-mesh, 1,584-point k-mesh for the density of states): 23 s on 16 vCPUs (AMD EPYC)."]}}